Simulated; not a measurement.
{"formula": "CaCO3", "space_group": "Pnma", "property": "an insulator's onset of absorption, refractive index and limiting solar efficiency", "method": {"name": "an absorption spectrum, starting from the crystal as relaxed in r²SCAN", "program": "dft", "settings": {"gap": "G0W0", "wavelength": 589, "thickness": 500}, "run_in": "r²SCAN", "by_quantity": ["optical gap: r²SCAN with independent particles and G₀W₀'s gap, where absorption reaches 1 per μm", "band gap: G₀W₀ from r²SCAN", "birefringence: r²SCAN with independent particles and G₀W₀'s gap, at 589 nm; in size", "birefringence: r²SCAN with independent particles and G₀W₀'s gap, at long wavelengths; in size", "electronic permittivity: r²SCAN with independent particles and G₀W₀'s gap; a mean over directions", "refractive index: r²SCAN with independent particles and G₀W₀'s gap, at 589 nm; a mean over directions", "refractive index: r²SCAN with independent particles and G₀W₀'s gap, at long wavelengths; a mean over directions"], "in_general": "Direct transitions are summed as independent particles, usually on r²SCAN's bands, and all are moved by one shift, to the chosen method's least direct gap. Excitons, local fields, phonons and spin–orbit coupling are left out. Abbe numbers are typically a quarter too high, and absorption near the edge is often only half the measured. The DFT code gives the shifted dielectric function and the gap's transitions, from few k-points, since it interpolates by k·p theory. Our own scripts work out the absorption, indices, Kane energy and a film's limiting efficiency under NREL's ASTM G173 spectrum.", "caveats": ["A shift to G₀W₀'s gap, with no excitons to draw the absorption back down, tends to make the index and its dispersion too low, most where the gap is wide."]}, "notes": ["Local fields, which are strong in a molecule or a molecular ion, would lower the index most along its bonds, and can halve the birefringence.", "A shift to G₀W₀'s gap, with no excitons to draw the absorption back down, tends to make the index and its dispersion too low, most where the gap is wide. Our tests of the index and the Abbe number were with HSE06's gap."], "structure": {"cell": {"a": 5.695, "b": 4.956, "c": 7.945}, "sites": [["Ca", "4c", 0.2404, 0.25, 0.0848], ["C", "4c", 0.0866, 0.25, 0.7377], ["O", "4c", 0.0972, 0.25, 0.5769], ["O", "8d", 0.0884, 0.0258, 0.8195]], "relaxed_in": "r²SCAN", "starting_structure": "a measured one from the Crystallography Open Database"}, "values": {"photon_energy_at_which_absorption_reaches_1_per_μm_in_eV": "8.46 (0.45 eV above the gap)", "height_of_the_onset_of_absorption_above_the_band_gap_in_eV": 0.45, "Kane_energy_of_the_transition_across_the_least_direct_gap_in_eV": 0.0, "spread_of_the_onset_of_absorption_between_polarisations_in_eV": 1.11, "absorption_coefficient_at_589_nm_in_per_μm": 0, "limiting_solar_efficiency_of_a_film_500_nm_thick_in_%": 0, "refractive_index_at_589_nm": 1.61, "refractive_index_at_589_nm_if_that_lies_below_the_direct_gap": 1.61, "long-wave_refractive_index_by_independent_particles": 1.6, "electronic_permittivity_by_independent_particles": 2.58, "birefringence_at_589_nm": 0.156, "birefringence_at_589_nm_if_that_lies_below_the_direct_gap": 0.156, "long-wave_birefringence_by_independent_particles": 0.151, "Abbe_number": 93.5, "band_gap_by_G₀W₀_to_which_the_spectrum_is_moved_in_eV": 8.01}, "notes_on_the_results": {"notes": ["Optical spectrum by independent particles, in the DFT code with r²SCAN, without excitons, local fields, phonons or spin–orbit coupling. Every transition is moved up by 3.11 eV, which makes the least direct gap the same as in G₀W₀ from r²SCAN, 8.01 eV. That is also its band gap, to within 0.02 eV.", "The transition across r²SCAN's least direct gap, at Γ, is forbidden or nearly so: its Kane energy 2|p|²/m is under 0.01 eV. The first one at that point whose mean Kane energy is 1 eV or more lies 1.83 eV higher.", "Averaged over polarisations, absorption reaches 1 per μm (10⁴ cm⁻¹) at 8.46 eV, which is 0.45 eV above the band gap of 8.01 eV, and 10 per μm at 10.05 eV. At 589 nm (2.10 eV) there is none. Direct absorption that is under 1 per μm, but can still matter in a thick piece, begins at the least direct gap of 8.01 eV.", "Some polarisation reaches 1 per μm at 8.34 eV, and at 9.45 eV all of them do, a spread of 1.11 eV. By axis, it is first reached at 9.45 eV along a, 8.34 eV along b and 8.80 eV along c.", "Up to 15 eV, the mean ε₂ has peaks of 0.22 at 9.3 eV and 5.9 at 11.0 eV.", "With the ions held, the mean permittivity is 2.58 in the static limit, for a long-wave index of 1.60 and a birefringence of 0.151. At 589 nm the mean refractive index is 1.61 (1.51 along a, 1.66 along b and 1.67 along c), with a birefringence of 0.156. The mean index rises by 0.0066 from 656 to 486 nm, for an Abbe number of 93.5.", "So wide a gap takes little sunlight: a film 500 nm thick would have a limiting efficiency of 0.0%."]}, "run_times": {"this_calculation": ["G₀W₀@r²SCAN quasiparticle energies with their ground state, 4 runs (20 atoms): from 18 s (2 k-points, 573 bands, 100 eV screening cutoff) to 5.5 min (16 k-points, 573 bands, 100 eV screening cutoff) on 4 vCPUs, summing to 8.3 min.", "G₀W₀@r²SCAN quasiparticle energies with their ground state, 2 runs (20 atoms): 2.3 min (2 k-points, 2,198 bands, 260 eV screening cutoff) and 3.9 min (32 k-points, 573 bands, 100 eV screening cutoff) on 16 vCPUs (AMD EPYC).", "r²SCAN single point with band energies (20 atoms, 54 k-points, bands at 7 k-points): 6 s on 4 vCPUs (AMD EPYC).", "r²SCAN single point with independent-particle optics, 2 runs (20 atoms, 72 k-points): 10 s (1 k-point for the optics, 55 empty bands) and 3.6 min (73 empty bands) on 4 vCPUs (AMD EPYC).", "Together these used 2.5 vCPU-hours."]}}